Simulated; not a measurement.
{"step": "CH3CH2CH2CH3* → CH3CH2CH2CH2* + H*", "face": "Co(0001)", "about": "Part of a network of reactions for the thermal atomic layer deposition of Co on itself. The slab was cut from the crystal at rev-vdW-DF2's lattice (a = 2.478, c = 4.003 Å), and is 6.0 Å thick, with its lowest 50% of atoms held. It's a magnet in rev-vdW-DF2, with up to 1.7 μB on an atom, and the learned potentials that proposed its structures take no spin. In rev-vdW-DF2's tests of this slab with Cl, CO and an adatom, a finer k-mesh than the energies' moved an energy of adsorption by up to 0.02 eV (1.2%), a wider cell (where the site was the same) by 0.01 eV (0.7%), and more held layers by 0.02 eV (0.9%), where the percentages are of those energies' mean size. r²SCAN+rVV10 makes the clean slab a stronger magnet than rev-vdW-DF2 does (1.80 μB an atom against 1.67), and can stand apart on it: counted from CH₄ and H₂, it puts a C atom 0.67 eV higher, against at most 0.13 on the pure metals without spin.", "method": "Plane-wave PAW DFT in our DFT code. rev-vdW-DF2 made the structures and vibrations, from starts that learned potentials proposed, and r²SCAN+rVV10, optB88-vdW and RPBE are single points on those structures. optB88-vdW is close kin to rev-vdW-DF2, so their agreement shows little, and RPBE has no dispersion, so it binds large fragments too weakly. A star marks what is adsorbed. Each fragment is alone in its cell on a clean face, where a film that grows is crowded and rough. Energies are electronic, with no zero-point energy unless they say so. The slab is Co64, with its lowest 32 atoms held, in a cell of 0.85 nm² by 25 Å, with a dipole correction. Its k-mesh is 2×2 shifted for structures and 3×3 shifted for energies, which are extrapolated from a Gaussian smearing of 0.2 eV. Each energy had a search for lower electronic states. rev-vdW-DF2's also tested for a magnet, and the other methods have spin only where it found one. Wavenumbers are with the slab held still, so by the reduced mass the stretch of a bond to one of its atoms is too low, by up to about half where that atom is much the lighter. Reactants and products are each at their lowest found, and apart, from runs that aren't among those timed here. Free molecules and solids were relaxed in rev-vdW-DF2 too, in cells and meshes of their own, and each method has one cutoff for them and the slab. Atoms count as bonded within 1.22 times the sum of their covalent radii plus 0.1 Å, and hollows of different stacking aren't told apart.", "search": "The learned potential PET-MAD began 18 scans and 40 guesses with the bonds half made, and refined the lowest, which it also tried at 24 other places. Another learned potential climbed from 32 copies of the lowest tops. DFT tried 4 of the lowest paths, and a lower one may exist. Moves between sites and conformers are taken to be faster than the step. One calculator jumped between all these structures, which is the likely cause of any warning on its trajectory's energy.", "known_errors": ["Against 15 barriers of small molecules on Ru, Rh, Ir and NiAl, derived from measurements (three are those of functionals that match molecular beams, one of them RPBE), the mean absolute error was 0.41 eV (46% of the mean size) in rev-vdW-DF2, 0.50 (55%) in r²SCAN+rVV10, 0.35 (39%) in optB88-vdW and 0.16 (18%) in RPBE. On average rev-vdW-DF2 put the 7 from the gas 0.56 eV (77%) too low, the 5 splittings on the surface 0.29 eV (31%) too low and the 3 recombinations 0.28 eV (22%) too high. In rev-vdW-DF2, 29 differences between them of over 0.2 eV (0.87 on average) were 58% off, and 86% had the right sign. So rev-vdW-DF2 missed our pass mark (0.2 eV and 25%, with differences under 50% off and 85% right in sign). RPBE met it. Trends between faces are barely tested. No measured case had a halogen, a precursor or a large ligand, or was on Mo or a silicide.", "A random 162 steps were searched again on PET-MAD alone, about three times as hard and from another seed. In rev-vdW-DF2 its top was over 0.1 eV lower (about 14% of a typical barrier) in 24, and that much higher in 11. Only 10 of the lower ones were converged saddles that lead to the products, and those were at most 0.5 eV lower.", "As a test of the program alone, VASP made r²SCAN+rVV10 single points on the same structures for 1099 steps of smaller fragments without spin. Its barriers differed from our DFT code's by a mean 0.004 eV (0.6% of their mean size), and by at most 0.03."], "outcome": "The top is a saddle that was converged on DFT's forces, with a negative curvature along its mode. DFT relaxations from its two sides gave the structures before and after it. Those could stop at 0.05 eV/Å, so either may be a shelf and no true minimum.", "top_above_the_reactants_eV": {"rev-vdW-DF2": 0.87, "r²SCAN+rVV10": 0.94, "optB88-vdW": 0.98, "RPBE": 1.2, "range": "0.33 eV, 33% of their mean size (0.11 eV without RPBE)"}, "top_above_the_free_molecule_eV": {"rev-vdW-DF2": 0.42, "r²SCAN+rVV10": 0.39, "optB88-vdW": 0.43, "RPBE": 1.51, "range": "1.12 eV, 163% of their mean size (0.04 eV without RPBE)", "signs": "agree"}, "reaction_energy_eV": {"rev-vdW-DF2": -0.03, "r²SCAN+rVV10": -0.23, "optB88-vdW": 0.18, "RPBE": 0.51, "range": "0.74 eV, 312% of their mean size (0.41 eV without RPBE)", "signs": "differ"}, "rates": {"about": "By transition-state theory, at kT/h over the highest in free energy of the top and the two sides, with no tunnelling, diffusion or count of equivalent paths. Where two fragments meet, a constant is per site, and is to be multiplied by both coverages. The adsorbate's atoms vibrate harmonically on a rigid slab, with imaginary modes and those under 50 cm⁻¹ raised to that, which understates the entropy of what is loosely bound.", "°C": [200, 300, 400], "forward": {"rev-vdW-DF2_zero_point_change_to_the_top_eV": -0.16, "rev-vdW-DF2_prefactor_over_the_top_at_300_°C_per_s": "7.3e+11", "log10_rate_constant_per_s": {"rev-vdW-DF2": [4.3, 5.7, 6.6], "r²SCAN+rVV10": [3.5, 5.0, 6.1], "optB88-vdW": [3.1, 4.7, 5.8], "RPBE": [0.8, 2.7, 4.1], "range": [3.5, 3.0, 2.5], "range_without_RPBE": [1.2, 1.0, 0.8]}}, "backward": {"rev-vdW-DF2_zero_point_change_to_the_top_eV": 0.01, "rev-vdW-DF2_prefactor_over_the_top_at_300_°C_per_s": "4.0e+13", "log10_rate_constant_per_s": {"rev-vdW-DF2": [3.8, 5.6, 6.8], "r²SCAN+rVV10": [0.9, 3.2, 4.8], "optB88-vdW": [4.9, 6.5, 7.6], "RPBE": [6.1, 7.4, 8.4], "range": [5.2, 4.2, 3.6], "range_without_RPBE": [4.0, 3.3, 2.8]}}, "from_the_gas": {"about": "Of an ideal gas that is trapped at every collision, and then either leaves or takes this step, on 15 sites a nm².", "collisions_per_site_and_s_at_10_Pa": [11000.0, 9600.0, 8900.0], "log10_chance_per_collision": {"rev-vdW-DF2": [-6.8, -6.2, -5.7], "r²SCAN+rVV10": [-6.5, -5.9, -5.5], "optB88-vdW": [-6.9, -6.2, -5.7], "RPBE": [-18.4, -15.7, -13.8], "range": [11.9, 9.8, 8.3], "range_without_RPBE": [0.4, 0.3, 0.2]}}}, "in_rev-vdW-DF2": {"apart": {"CH3CH2CH2CH3*": "no bond to the slab", "CH3CH2CH2CH2*": "C to 3 Co; C to 1 Co; H to 1 Co", "H*": "H to 3 Co"}, "along_the_path": {"before": {"eV_against_the_top_on_the_structures_mesh": -0.85, "parting_C11–H13_Å": 1.11, "bonded": "no bond to the slab"}, "top": {"eV_against_the_top_on_the_structures_mesh": 0.0, "parting_C11–H13_Å": 1.63, "bonded": "C to 1 Co; H to 1 Co"}, "after": {"eV_against_the_top_on_the_structures_mesh": -0.73, "parting_C11–H13_Å": 2.81, "bonded": "C to 1 Co; H to 1 Co; C to 3 Co; H to 3 Co"}}, "at_the_top": {"bonds_to_the_slab_Å": {"C11–Co(s)": [2.15], "H13–Co(s)": [1.56]}, "own_bonds_Å": {"C1–C5": 1.52, "C5–C8": 1.52, "C8–C11": 1.52}, "bader_charge_e": -0.22, "bader_charges_e": {"C1": 0.03, "C5": 0.04, "C8": 0.05, "C11": -0.16}, "work_function_eV": {"clean": 5.21, "with_it": 4.46}, "d_band_centre_of_the_bonded_atoms_when_clean_eV": -1.39, "moment_of_the_cell_μB": {"clean": 106.89, "with_it": 106.11}, "largest_move_of_a_slab_atom_Å": 0.14, "wavenumbers_cm-1": "856i 48 67 87 99 122 189 243 260 340 427 507 652 708 835 848 967 989 1015 1053 1108 1152 1209 1256 1268 1327 1363 1383 1386 1408 1442 1445 1650 2716 2832 2886 2918 2927 2934 2981 2986 3006", "structure_Å": "C1 0.00 0.00 3.80; H2 0.13 -1.08 3.92; H3 0.12 0.47 4.79; H4 0.81 0.36 3.15; C5 -1.36 0.33 3.19; H6 -2.18 -0.09 3.80; H7 -1.43 -0.19 2.20; C8 -1.58 1.82 2.99; H9 -0.72 2.26 2.44; H10 -1.57 2.32 3.98; C11 -2.88 2.19 2.29; H12 -3.76 1.74 2.78; H13 -2.98 1.01 1.17; H14 -3.05 3.28 2.26; Co(s) -2.93 2.19 0.14"}}, "notes": ["In RPBE the reactant lies above the free molecule at this structure, so that method's rates here mean little.", "No barrier was sought between the gas and its adsorbed state."], "run_times": ["a search for a fragment's poses with the learned potential PET-MAD (78 atoms): 1,215 s on 16 vCPUs (Intel Xeon).", "a search for a step's saddles with the learned potential PET-MAD (78 atoms): 1,077 s on 16 vCPUs (AMD EPYC).", "rev-vdW-DF2 search for a saddle and its ends in our DFT code, with the learned potential PET-MAD choosing the steps, 2 runs (78 atoms): 928 to 1,525 s each on 16 vCPUs (AMD EPYC).", "rev-vdW-DF2 relaxation of a slab in our DFT code (64 atoms): 82 s on 16 vCPUs (Intel Xeon).", "rev-vdW-DF2 single point on a slab in our DFT code, with a search for lower electronic states, 3 runs (64 to 78 atoms): 125 to 469 s each on 16 vCPUs (AMD EPYC, Intel Xeon).", "r²SCAN+rVV10 single point on a slab in our DFT code, with a search for lower electronic states, 2 runs (64 to 78 atoms): 301 to 429 s each on 16 vCPUs (AMD EPYC).", "optB88-vdW single point on a slab in our DFT code, with a search for lower electronic states, 2 runs (64 to 78 atoms): 136 to 191 s each on 16 vCPUs (AMD EPYC).", "RPBE single point on a slab in our DFT code, with a search for lower electronic states, 2 runs (64 to 78 atoms): 103 to 141 s each on 16 vCPUs (AMD EPYC).", "searches for saddles and their ends with a learned potential, and not DFT (78 atoms): 21 s on one shared H100.", "rev-vdW-DF2 force constants of an adsorbate by finite differences in our DFT code, 3 runs (78 atoms): 624 to 1,412 s each on 16 vCPUs (AMD EPYC, Intel Xeon)."]}